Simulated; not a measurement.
{"formula": "Nb5Rh4Pt", "space_group": "P4/mmm", "property": "optical response and colour of a metal", "method": {"name": "r²SCAN", "program": "dft", "known_error": "In our tests on 21 metals, its reflectance near 633 nm missed the measured one by 4 percentage points in the median, but by 19 to 28 in copper, TiN and AuAl₂, and in an earlier test by 38 in VN."}, "notes": ["The spectrum is that of independent particles, without local fields or spin–orbit coupling. The free electrons' damping isn't calculated, but taken as 0.1 eV. The transitions between bands are smeared by 0.1 eV, and their lifetimes, which would smooth peaks and dips, are left out.", "A reflectance is a flat surface's at normal incidence, and the colour is that of its mirror reflection in daylight. They and ε are means over polarisations. The film is free-standing and has that mean ε, and the sunlight is AM1.5G. The sphere is far smaller than the wavelength, and a value for a range is a mean over photon energy.", "The lowest plasmon is taken as the first energy at which ε₁ rises through zero with an ε₂ under 2, or under 5 if that zero is sharp. The strongest peak of energy loss can lie far higher. Over 8 eV ε₁ often grazes zero, so the plasmon can be many eV wide, and another zero could have counted. Its energy hasn't been tested against measurement."], "structure": {"cell": {"a": 2.838, "c": 19.538}, "sites": [["Nb", "1a", 0, 0, 0], ["Nb", "2g", 0, 0, 0.1978], ["Nb", "2g", 0, 0, 0.3952], ["Rh", "2h", 0.5, 0.5, 0.0986], ["Rh", "2h", 0.5, 0.5, 0.2969], ["Pt", "1d", 0.5, 0.5, 0.5]], "relaxed_in": "r²SCAN", "starting_structure": "a calculated one from the Alexandria database"}, "values": {"unscreened_plasma_energy_of_free_electrons_eV": 6.7, "least_unscreened_plasma_energy_over_polarisations_eV": 6.06, "polarisation_of_plasmon_and_onset": "across c", "lowest_plasmon_eV": 10.27, "interband_onset_eV": null, "reflectance_percent": {"450 nm": 60, "550 nm": 64, "633 nm": 63, "650 nm": 62}, "permittivity_at_633_nm": {"ε1": -2.4, "ε2": 36}, "interband_ε2": {"0.5 eV": 55, "0.75 eV": 33, "1 eV": 25, "1.25 eV": 23, "1.5 eV": 26, "2 eV": 35, "3 eV": 19, "5 eV": 15}, "plasmonic_quality_−ε1/ε2_at_633_nm": 0.07, "colour_CIELAB": {"L*": 84, "a*": -2, "b*": 3, "C*": 3}, "sunlight_absorbed_by_an_opaque_piece_percent": 33, "daylight_through_a_10_nm_film_percent": 13, "width_of_hyperbolic_range_eV": 0.0, "absorption_of_a_small_sphere_in_water_um2_per_um3": {"400 to 700 nm": 10, "700 to 1350 nm": 4.6}, "mean_interband_ε2_from_800_to_2500_nm": 30}, "ground_state": {"method": "r²SCAN", "program": "dft", "energy_above_hull_meV_per_atom": 12, "magnetic_order": "none"}, "notes_on_the_results": {"notes": ["The free electrons' plasma energy is 6.70 eV (7.0 across c and 6.1 along c). The plasmon is given for light polarised across c, where the crystal conducts best. That polarisation's ε₁ first rises through zero at 1.40 eV, but with an ε₂ of 30 that is too damped to count as a plasmon. The lowest zero that is sharp, or has little loss, is the plasmon at 10.27 eV.", "Up to 8 eV, the mean ε₂ of the transitions between bands has a local peak of 36 at 1.8 eV. For light polarised across c, the ε₂ of the transitions between bands is already over 1 at 0.3 eV, the lowest energy that is looked at, so no onset is given. A clear window, in which it stays under 1 just above the plasmon, is looked for only where the plasmon lies under 5 eV.", "At 633 nm, by axis, ε is −5.6 + 42i across c and 4.1 + 23i along c. Depending on the polarisation, it reflects 67% across c and 54% along c, a contrast of 13 points.", "Between 0.5 and 5 eV, a small sphere of it in water absorbs with its most prominent peak at 1.42 eV, where its cross-section for each volume is 6.6 μm² per μm³ and ε is −4.8 + 15i for the polarisation that absorbs most. By 5 eV that cross-section has risen further, to 37. The sphere's plasmon needs ε₁ near −3.5 and a small ε₂.", "From 2.82 eV to 4.34 eV, ε₁ is negative for one polarisation and positive for another, and that is the widest of several such stretches. But to count as hyperbolic it has to be larger in size than ε₂ in both, and no such range is 0.05 eV wide. Within that stretch it comes nearest at 3.44 eV, where ε is −7.1 + 16i across c and 4.7 + 16i along c."]}, "run_times": {"this_property": ["r²SCAN single point with independent-particle optics (10 atoms, 484 k-points, 242-point k-mesh for the optics, 178 bands, k·p interpolation between the k-points): 1.8 min on 4 vCPUs (AMD EPYC)."]}}